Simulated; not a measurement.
{"formula": "Na5NpO6", "space_group": "C2/m", "property": "Seebeck coefficient against doping and temperature", "of": {"carriers": "holes"}, "method": {"name": "Boltzmann equation at a constant relaxation time, on r²SCAN's bands with spin–orbit coupling", "program": "The DFT code and BoltzTraP2 26.3.1", "known_error": "In our only tests with gaps over 1 eV in r²SCAN, on three oxides and TiCoSb, whose gaps reach 2.2 eV, it fell short of all 14 measured coefficients, typically by a third."}, "notes": ["BoltzTraP2 interpolated the bands from 88 k-points that symmetry leaves distinct, and misses further points near the edges by about 1 meV.", "Each mass is that of one parabolic band with as many holes and the same conductivity or Seebeck coefficient. Those are of the holes alone, and count the undoped crystal's own among them.", "The values without an axis are for grains of all orientations side by side. In so low a symmetry the axes are the conductivity's principal ones, which are found anew at each doping and temperature.", "While one sign of carrier conducts, the coefficient depends on how the relaxation time changes with energy, and not on its length. The second set of values has scattering in proportion to the density of states, which in doped crystals missed measurements by more, nearly always falling short, and sometimes had the wrong sign.", "Doping only moves the Fermi level in the static crystal's bands, which is crude at 10²¹ per cm³. Phonon drag and polarons are left out, and whether the crystal can be so doped or so heated isn't calculated.", "The remaining notes are on the crystal's structure and ground state.", "Where empty 5f levels set the gap, that in r²SCAN can be far narrower than a hybrid functional's, and we haven't tested it against measurement.", "With spin–orbit coupling a gap in r²SCAN is usually too narrow, so it needn't be nearer the real one than the gap without."], "caution": "Some of these results are doubtful; see the notes after them.", "structure": {"cell": {"a": 5.783, "b": 9.939, "c": 5.712, "beta": 110.32}, "sites": [["Na", "2a", 0, 0, 0], ["Na", "4g", 0, 0.3238, 0], ["Na", "4h", 0, 0.1667, 0.5], ["Np", "2d", 0, 0.5, 0.5], ["O", "4i", 0.2887, 0, 0.712], ["O", "8j", 0.2187, 0.3552, 0.7238]], "relaxed_in": "r²SCAN", "starting_structure": "a measured one from the Crystallography Open Database"}, "values": {"net_doping_per_cm3": [1e+18, 1e+19, 1e+20, 1e+21], "seebeck_coefficient_microvolt_per_K": {"300 K": [813, 614, 416, 216], "600 K": [850, 651, 453, 253], "900 K": [737, 660, 473, 273]}, "seebeck_coefficient_with_scattering_by_density_of_states_microvolt_per_K": {"300 K": [806, 608, 410, 220], "600 K": [870, 672, 474, 276], "900 K": [759, 679, 492, 292]}, "seebeck_coefficient_by_axis_microvolt_per_K": {"best conducting": {"300 K": [799, 601, 402, 203], "600 K": [833, 635, 436, 235], "900 K": [720, 642, 454, 254]}, "second": {"300 K": [832, 633, 435, 233], "600 K": [848, 650, 451, 249], "900 K": [729, 649, 461, 260]}, "third": {"300 K": [818, 620, 421, 220], "600 K": [885, 687, 488, 291], "900 K": [774, 700, 514, 315]}}, "conductivity_over_relaxation_time_1e18_per_ohm_m_s": {"300 K": [0.0018, 0.018, 0.18, 1.7], "600 K": [0.0011, 0.011, 0.11, 1.0], "900 K": [0.0036, 0.0094, 0.083, 0.79]}, "conductivity_over_relaxation_time_by_axis_1e18_per_ohm_m_s": {"best conducting": {"300 K": [0.0028, 0.028, 0.27, 2.5], "600 K": [0.0015, 0.015, 0.15, 1.4], "900 K": [0.0045, 0.012, 0.1, 0.97]}, "second": {"300 K": [0.0016, 0.016, 0.16, 1.6], "600 K": [0.0011, 0.011, 0.11, 1.0], "900 K": [0.0034, 0.0088, 0.077, 0.74]}, "third": {"300 K": [0.0011, 0.011, 0.11, 1.0], "600 K": [0.00075, 0.0075, 0.075, 0.73], "900 K": [0.003, 0.0077, 0.068, 0.67]}}, "undoped_seebeck_coefficient_microvolt_per_K": {"600 K": 1077, "900 K": 747}, "undoped_seebeck_coefficient_with_scattering_by_density_of_states_microvolt_per_K": {"600 K": 1106, "900 K": 770}, "undoped_seebeck_coefficient_by_axis_microvolt_per_K": {"best conducting": {"600 K": 1063, "900 K": 729}, "second": {"600 K": 1081, "900 K": 739}, "third": {"600 K": 1099, "900 K": 782}}, "undoped_conductivity_over_relaxation_time_1e18_per_ohm_m_s": {"600 K": 6.9e-05, "900 K": 0.0032}, "undoped_conductivity_over_relaxation_time_by_axis_1e18_per_ohm_m_s": {"best conducting": {"600 K": 9.3e-05, "900 K": 0.004}, "second": {"600 K": 6.7e-05, "900 K": 0.003}, "third": {"600 K": 4.7e-05, "900 K": 0.0026}}, "undoped_carriers_of_each_sign_per_cm3": {"600 K": 6.2e+16, "900 K": 3.8e+18}, "fermi_level_below_the_valence_band_top_eV": {"300 K": [-0.2, -0.14, -0.08, -0.02], "600 K": [-0.44, -0.32, -0.21, -0.08], "900 K": [-0.58, -0.51, -0.34, -0.15]}, "conductivity_mass_in_electron_masses": {"300 K": [15, 15, 16, 17], "600 K": [26, 26, 26, 27], "900 K": [34, 34, 34, 36]}, "seebeck_mass_in_electron_masses": {"300 K": [12, 12, 12, 11], "600 K": [7.9, 7.9, 7.9, 7.5], "900 K": [6.1, 6.1, 6.1, 5.9]}, "highest_power_factor_over_relaxation_time_1e10_W_per_m_K2_s": {"300 K": 7.8, "600 K": 6.7, "900 K": 5.9}, "doping_at_that_power_factor_per_cm3": {"300 K": 1e+21, "600 K": 1e+21, "900 K": 1e+21}, "seebeck_coefficient_at_that_power_factor_microvolt_per_K": {"300 K": 216, "600 K": 253, "900 K": 273}, "gap_of_these_bands_eV": 1.22}, "ground_state": {"method": "r²SCAN", "program": "dft", "energy_above_hull_meV_per_atom": 0, "magnetic_order": "none"}, "notes_on_the_results": {"notes": ["The undoped crystal's own electrons and holes change the coefficient by 10 μV/K or more up to 10¹⁹ per cm³ at 900 K, and the second set's often at heavier doping and lower temperature too. Those values hang on the gap, and on giving electrons and holes the same relaxation time. r²SCAN usually makes a gap too narrow. HSE06 gives these bands a gap of 2.94 eV.", "The holes are so heavy that they may hop rather than move in bands, which the calculation assumes.", "The bands have a gap of 1.22 eV, against a gap of 1.47 eV without spin–orbit coupling. r²SCAN puts empty f bands too low and filled ones too high, so these results would be unreliable if the narrow f bands of Np lay near a band edge, which this calculation doesn't tell.", "Within 0.3 eV of their top, the valence bands have maxima at the zone-boundary point k = (0.5, 0.5, −0.5) (one valley), at Γ (one valley, 0.02 eV lower) and at a point near k = (0.31, 0, 0.04) (2 valleys, 0.12 eV lower). Here k is in the reciprocal axes of the conventional cell. Valleys with a barrier of under 15 meV between them count as one.", "The undoped values hang on the gap, and the coefficient above all on the assumption that electrons and holes have the same relaxation time. At 600 K they hold only for a perfect crystal, since a real one's defects can outnumber so few carriers. At 600 K the coefficient can be tens of μV/K off, since the sums count no state over 18 kT from the Fermi level. At 300 K the gap is too wide for the sums to give them.", "The highest power factor is sought among the dopings of 10¹⁷ to 10²¹ per cm³ that give the coefficient the carriers' own sign, and leave the Fermi level within 0.5 eV of the gap. At 300, 600 and 900 K it is still rising at one of those limits."]}, "run_times": {"this_property": ["r²SCAN+SOC single point with band energies, 2 runs (12 atoms, 4×4×4 k-mesh): 26 s (bands at 40 k-points) and 38 s (bands at 88 k-points) on 16 vCPUs (AMD EPYC).", "BoltzTraP2, band interpolation and Boltzmann transport (12 atoms, 8 bands, 88 irreducible k-points): 5 s on 4 vCPUs (AMD EPYC).", "BoltzTraP2, band interpolation and search for valleys (12 atoms, 8 bands, 88 irreducible k-points): 3 s on 4 vCPUs (AMD EPYC).", "Together these used 18 vCPU-minutes."]}}